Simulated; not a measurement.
{"formula": "FeZnSb2", "space_group": "P-3m1", "property": "magnetic ground state among collinear orders", "method": {"name": "r²SCAN", "program": "dft", "known_error": "On metals of V to Ni other than oxides and halides in our tests, it told rightly whether a magnet has a net moment or is an antiferromagnet in 82 of 96, made strong magnets' net moments 14% too large on average, and gave moments to 13 of 22 that have no magnetic order. Its competing phases and elements may have used any of our builds. Put on one zero, their energies agreed within 0.13 meV per atom in nine of ten, but about one magnetic run in fifty ended in another state."}, "notes": ["The moments are spins alone, and a site's is that within a sphere whose radius is about 0.4 of its atom's shortest bond.", "The values with spin–orbit coupling rest on a further run, with no atom moved and the spins started along c. All the others leave it out.", "r²SCAN puts the magnetic metals Cr, Fe and Co too low in energy beside many of their compounds, so one that has been made can seem unstable, most of all where that element is among its competing phases.", "Plain r²SCAN's moments in the antiferromagnetic metals that we tested were about right where the measured ones are large, but 1 to 2 μB too high where those are about 2 μB or less. Plain r²SCAN also gives moments, small or large, to many metals that have no magnetic order."], "caution": "Some of these results are doubtful; see the notes after them.", "structure": {"cell": {"a": 4.291, "c": 5.183}, "sites": [["Fe", "1a", 0, 0, 0], ["Zn", "1b", 0, 0, 0.5], ["Sb", "2d", "1/3", "2/3", 0.2156]], "relaxed_in": "r²SCAN", "starting_structure": "a calculated one from the Materials Project"}, "values": {"magnetic_order": "antiferromagnetic", "kind_of_order_is_decided_in_this_method": true, "net_moment_μB_per_formula_unit": 0.0, "site_moments_μB": {"Fe": [2.55, -2.55]}, "with_spin_orbit": {"sizes_of_spin_moments_μB": {"Fe": 2.56}}, "without_it_on_the_same_k_points": {"sizes_of_spin_moments_μB": {"Fe": 2.56}}, "list_of_orders": [{"order": "spins opposed in 2/3 of the Fe–Fe pairs at 4.29 Å, all at 5.19 Å and 1/3 at 7.44 Å", "energy_meV_per_magnetic_atom": -45}, {"order": "the ground state's order (spins opposed in 2/3 of the Fe–Fe pairs at 4.29 Å, all at 5.19 Å and 2/3 at 7.44 Å)", "energy_meV_per_magnetic_atom": -43}, {"order": "spins opposed in 2/3 of the Fe–Fe pairs at 4.29 Å, none at 5.19 Å and 2/3 at 7.44 Å", "energy_meV_per_magnetic_atom": -33}, {"order": "spins opposed in 2/3 of the Fe–Fe pairs at 4.29 Å, none at 5.19 Å and 1/3 at 7.44 Å", "energy_meV_per_magnetic_atom": -31}, {"order": "parallel spins", "energy_meV_per_magnetic_atom": 0}]}, "ground_state": {"method": "r²SCAN", "program": "dft", "energy_above_hull_meV_per_atom": 150}, "notes_on_the_results": {"notes": ["By their coarse meshes of k-points, the list's energies can be several meV off.", "Spins are opposed in 2/3 of the Fe–Fe pairs at 4.29 Å and in all at 5.18 Å. The spins form alternating (011) layers, 3.0 Å apart.", "This is the lowest state found from seven collinear starts. The list's distances and energies, per Fe, are from rougher runs with fewer k-points, on the structure relaxed from parallel spins. With the two compared states relaxed and with the full k-points, this state lies 48 meV per Fe below parallel spins. The order that is lowest in the list ends 4.3 meV per Fe above this one. The list leaves out further states, from +2.5 up.", "By our own fit to the orders' energies, the Fe–Fe pairs at 4.29 Å favour opposed spins, yet this order has 1/3 of them parallel. So a non-collinear order, which this search leaves out, may be lower.", "In its magnetic order, a distortion strains the crystal by up to 0.8%, which is averaged out in the structure that is given."]}}